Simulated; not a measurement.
{"formula": "LuCoGa5", "space_group": "P4/mmm", "property": "shifts of the vibrations at Γ with pressure", "method": {"name": "harmonic modes at Γ, from force constants by perturbation theory in r²SCAN, in cells with 2% less and more volume, with the shape and atoms relaxed", "program": "The DFT code, with our own scripts for the modes and their slopes", "known_error": "In our only test on a metal, Sb, the slope was nearly twice the measured one, while in 14 insulators without moments, half of 62 measured slopes, all under 10 cm⁻¹ per GPa, were met within 0.4."}, "notes": ["A Grüneisen parameter is −d ln ν/d ln V, and a slope is that times the frequency over the bulk modulus, both at zero pressure and 0 K.", "In our tests, two codes' Grüneisen parameters differed by up to 0.15 for lines above 170 cm⁻¹, and mostly by up to 0.4 for those from 90 to 150, and none under 90 was compared. For a line near 90 cm⁻¹ that pressure softens fast, they were −5.9 and −4.4.", "In our tests on 20 non-magnetic metals in r²SCAN, 1.5 times the k-points along each axis changed the highest line's Grüneisen parameter by 3% or less in 18, and by 10 and 14% in the other two.", "The k-points can move a metal's low modes far: in our tests a denser mesh raised one by half in one metal, and made a large imaginary one real in another."], "caution": "Some of these results are doubtful; see the notes after them.", "structure": {"cell": {"a": 4.143, "c": 6.67}, "sites": [["Lu", "1a", 0, 0, 0], ["Co", "1b", 0, 0, 0.5], ["Ga", "1c", 0.5, 0.5, 0], ["Ga", "4i", 0, 0.5, 0.3085]], "relaxed_in": "r²SCAN", "starting_structure": "a calculated one from the Materials Project"}, "values": {"highest_mode_slope_cm-1_per_GPa": 5.0, "highest_mode_gruneisen_parameter": 1.91, "least_gruneisen_parameter_of_modes_from_50_cm-1": 1.1, "modes": [{"frequency_cm-1": 94, "symmetry": "Eg", "allowed_in": "Raman", "gruneisen_parameter": 1.3, "slope_cm-1_per_GPa": 1.3, "kinetic_energy_and_motion": "Ga 100%"}, {"frequency_cm-1": 103, "symmetry": "Eu", "allowed_in": "infrared", "gruneisen_parameter": 2.2, "slope_cm-1_per_GPa": 2.3, "kinetic_energy_and_motion": "Ga 57%, Lu 38%"}, {"frequency_cm-1": 112, "symmetry": "A2u", "allowed_in": "infrared", "gruneisen_parameter": 2.2, "slope_cm-1_per_GPa": 2.4, "kinetic_energy_and_motion": "Ga 79%, Lu 21%"}, {"frequency_cm-1": 122, "symmetry": "B2u", "allowed_in": "neither Raman nor infrared", "gruneisen_parameter": 2.1, "slope_cm-1_per_GPa": 2.5, "kinetic_energy_and_motion": "Ga 100%"}, {"frequency_cm-1": 140, "symmetry": "Eu", "allowed_in": "infrared", "gruneisen_parameter": 1.2, "slope_cm-1_per_GPa": 1.7, "kinetic_energy_and_motion": "Ga 81%, Co 18%"}, {"frequency_cm-1": 154, "symmetry": "A2u", "allowed_in": "infrared", "gruneisen_parameter": 2.2, "slope_cm-1_per_GPa": 3.3, "kinetic_energy_and_motion": "Lu 48%, Ga 40%"}, {"frequency_cm-1": 185, "symmetry": "Eu", "allowed_in": "infrared", "gruneisen_parameter": 1.73, "slope_cm-1_per_GPa": 3.2, "kinetic_energy_and_motion": "Ga 60%, Lu 30%"}, {"frequency_cm-1": 190, "symmetry": "Eg", "allowed_in": "Raman", "gruneisen_parameter": 1.82, "slope_cm-1_per_GPa": 3.4, "kinetic_energy_and_motion": "Ga 100%"}, {"frequency_cm-1": 216, "symmetry": "B1g", "allowed_in": "Raman", "gruneisen_parameter": 1.11, "slope_cm-1_per_GPa": 2.4, "kinetic_energy_and_motion": "Ga 100%"}, {"frequency_cm-1": 223, "symmetry": "A2u", "allowed_in": "infrared", "gruneisen_parameter": 2.0, "slope_cm-1_per_GPa": 4.4, "kinetic_energy_and_motion": "Co 78%, Ga 22%"}, {"frequency_cm-1": 235, "symmetry": "A1g", "allowed_in": "Raman", "gruneisen_parameter": 1.1, "slope_cm-1_per_GPa": 2.5, "kinetic_energy_and_motion": "Ga 100%"}, {"frequency_cm-1": 264, "symmetry": "Eu", "allowed_in": "infrared", "gruneisen_parameter": 1.91, "slope_cm-1_per_GPa": 5.0, "kinetic_energy_and_motion": "Co 57%, Ga 42%"}], "bulk_modulus_GPa": 101, "percent_change_of_axes_for_1_percent_of_volume": {"a": 0.35, "c": 0.3}}, "ground_state": {"method": "r²SCAN", "program": "dft", "energy_above_hull_meV_per_atom": 0, "magnetic_order": "none"}, "notes_on_the_results": {"notes": ["If it's really a metal, free electrons largely hide the infrared lines.", "A separate calculation of its harmonic spectrum, by frozen waves, found no imaginary mode at its own wavevectors."]}, "run_times": {"this_property": ["r²SCAN relaxation in a fixed cell, 3 runs (7 atoms, 720 k-points): from 15 s (2 steps) to 43 s (3 steps) on 4 vCPUs (Intel Xeon), summing to 86 s.", "r²SCAN relaxation in a fixed cell, 2 runs (7 atoms, 720 k-points): 5 s (2 steps) and 9 s (1 step) on 16 vCPUs.", "r²SCAN DFPT Γ-point phonons with their ground state, 3 runs (7 atoms, 720 k-points): 8.0 to 8.7 min each on 16 vCPUs (Intel Xeon), summing to 25 min.", "Together these used 6.9 vCPU-hours."]}}